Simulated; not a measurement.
{"formula": "ZrGeTe3Se", "space_group": "Cmc2_1", "property": "spin–orbit splittings at the band edges", "method": {"name": "r²SCAN with spin–orbit coupling", "program": "dft", "known_error": "In our tests on 11 semiconductors with no atom heavier than tellurium, r²SCAN's split-off energies were typically 5% under the measured ones (in Carrier and Wei, arXiv:cond-mat/0403409), while its gaps are usually too narrow, and its spin splittings have had only one test against measurement (Sakano et al., arXiv:1205.3005)."}, "notes": ["The bands, and so the gap, were made self-consistent with spin–orbit coupling, with no atom moved.", "Coordinates of k are in the reciprocal axes of the conventional cell.", "The remaining notes are on the crystal's structure and ground state.", "Without spin–orbit coupling, a narrow gap in r²SCAN+rVV10 of a compound of Sb, Te, Hg or Tl can be too wide as well as too narrow."], "caution": "Some of these results are doubtful; see the notes after them.", "values": {"r²SCAN_gap_without_the_coupling_eV": 0.65, "r²SCAN_gap_with_the_coupling_eV": 0.57, "valence_top_at": "near k = (0.01, 1, 0)", "conduction_bottom_at": "Γ", "valence_spin_splitting_meV": 18, "valence_spin_splitting_coefficient_α_eV_Å": 0.42, "conduction_spin_splitting_meV": 0, "conduction_spin_splitting_coefficient_α_eV_Å": 0.07}, "structure": {"cell": {"a": 3.947, "b": 16.001, "c": 11.022}, "sites": [["Zr", "4a", 0, 0.1534, 0], ["Ge", "4a", 0, 0.2734, 0.1912], ["Te", "4a", 0, 0.1165, 0.7265], ["Te", "4a", 0, 0.2179, 0.4217], ["Te", "4a", 0, 0.4021, 0.6856], ["Se", "4a", 0, 0.4663, 0.4735]], "relaxed_in": "r²SCAN+rVV10", "starting_structure": "a calculated one from the Open Quantum Materials Database"}, "ground_state": {"method": "r²SCAN+rVV10", "program": "dft", "energy_above_hull_meV_per_atom": 37, "magnetic_order": "none"}, "notes_on_the_results": {"notes": ["Without the coupling, the conduction edge at Γ has three levels within 295 meV. With it, the second pair of levels there lies 247 meV higher than the first, and the third 326 meV higher. The closest fit to one threefold level has a split-off energy of 101 meV, with the reverse of the coupling's sign in p orbitals. That doesn't count as a value, since unrelated levels can fit an energy so far under their spread by chance.", "Without the coupling, the valence edge isn't a threefold level that lies clear of the other bands, so it gets no split-off energy.", "Spins at the valence edge: the band's two branches lie 18 meV apart. The edge lies 0.022 Å⁻¹ from the zone-boundary point k = (0, 1, 0), where time reversal makes them meet, and 5.4 meV higher than the band there. Near that point they part by 2αk, with a linear coefficient α of 0.42 eV Å along [1 0 0], 0.10 along [0 1 0], and next to nothing at right angles to both. The spins keep mostly to one axis, along [0 1 0]. Their component along it makes up 96% of their squared length, with each direction of k weighted by its splitting squared. Rashba's pattern makes up 69% of the spins' squared length, with the same weights.", "Spins at the conduction edge: the band's two branches lie within 1 meV of each other. Near Γ they part by 2αk, with a linear coefficient α of 0.07 eV Å along [1 0 0], under 0.05 along [0 1 0], and next to nothing at right angles to both. The spins turn the opposite way to k as k goes round the point, in Dresselhaus's pattern. Their component along any one axis makes up at most 77% of their squared length, with each direction of k weighted by its splitting squared. Rashba's pattern makes up 8% of the spins' squared length, with the same weights."]}, "run_times": {"this_property": ["r²SCAN single point, 2 runs (12 atoms): 15 s (24 k-points) and 20 s (120 k-points) on 4 vCPUs (AMD EPYC).", "r²SCAN single point with band energies (12 atoms, 80 k-points, bands at 99 k-points): 20 s on 16 vCPUs (AMD EPYC).", "r²SCAN single point with band energies (12 atoms, 80 k-points, bands at 8 k-points): 22 s on 4 vCPUs (AMD EPYC).", "r²SCAN+SOC single point with band energies (12 atoms, 81 k-points, with a search for the band edges over many further k-points): 77 s on 16 vCPUs (AMD EPYC).", "Together these used 30 vCPU-minutes."]}}